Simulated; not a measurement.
{"material": "amorphous Hf₇₃Zr₂₂Ta₅ oxide", "family": "optical oxide films and glasses", "design": {"base": "Hf", "second": "Zr", "second_percent": 22, "third": "Ta", "third_percent": 5, "fourth": null, "fourth_percent": 0}, "nominal_atomic_percent": {"Hf": 24.13, "O": 66.94, "Ta": 1.65, "Zr": 7.27}, "method": "One cell of this glass, which learned potentials quenched from the melt and DFT then relaxed. One cell's values scatter about the glass's. Springs kept the hot anions from pairing. So fast a quench leaves more disorder than a real glass has, and the composition may really crystallise or unmix. VASP then calculated the cells in r²SCAN+rVV10 at one k-point, without spin. A cell counts as relaxed if no force is over 0.15 eV/Å. A learned potential proposes how the ions follow a strain or a field, and directions in which it slides are pinned. That can leave one cell's modulus a fifth too high. The moduli are Voigt's averages, an upper bound. Neighbours are counted within 1.32 times the cation's usual distance to its three nearest anions, and their means are over the cations. The mean bond length averages each kind of bond's median. The formation energy is from the elements' crystals and molecules, whose runs had their own cutoff and k-meshes, with no correction. The electrons' responses are plain r²SCAN's. The spectrum is of independent electrons on a finer mesh, with the empty bands raised by HSE06's shift. Tauc's line is fitted where α is 30,000 to 200,000 per cm, and no gap is given where it ends well below the cells' lowest transitions. The index is at 633 nm, from ε∞ in a finite field, with that spectrum's dispersion.", "check_against_measurements": {"summary": "Against measurements on dense films and bulk glasses of oxides and oxynitrides, this method's mean error, and its root-mean-square error in a change, were: density 1% low and 5% (45 cases); Young's modulus 18% low and 21% (29 cases); index 1% high and 3% (34 cases); dielectric constant κ 3% low and 37% (76 cases); Tauc gap 13% low and 23% (31 cases, and 1 with no value). Over amorphous materials of all sorts, they were 1% high and 2% for 50 bond lengths, and 1% high and 13% for 53 coordination numbers. No formation energy or thermal conductivity was compared.", "properties": {"density": {"bar": "met", "least_change_taken_as_resolved": "12%"}, "Young's modulus": {"bar": "missed, with an error in a change of 21% (23% among films), against a bar of 11% and 64% for predicting no change", "least_change_taken_as_resolved": "26%"}, "refractive index": {"bar": "missed, with an error in a change of 4.1% among films, against a bar of 3.5% and 19% for predicting no change", "least_change_taken_as_resolved": "7%"}, "dielectric constant κ": {"bar": "missed, with an error in a change of 37% (45% among films), against a bar of 15% and 90% for predicting no change", "least_change_taken_as_resolved": "57%"}, "Tauc gap": {"bar": "missed, with an error in a change of 23%, against a bar of 9% and 39% for predicting no change", "least_change_taken_as_resolved": "26%"}, "mean bond length": {"bar": "missed, with an error in a change of 2.7% among films, against a bar of 2% and 22% for predicting no change", "least_change_taken_as_resolved": "4%"}, "mean coordination number": {"bar": "missed, with an error in a change of 13% (15% among films), against a bar of 10% and 69% for predicting no change", "least_change_taken_as_resolved": "17%"}}}, "atoms_in_the_cell": {"Hf": 24, "O": 67, "Ta": 2, "Zr": 7}, "density_g_per_cm3": 8.56, "youngs_modulus_gpa": 153.517, "mean_coordination": 6.394, "mean_bond_length_angstrom": 2.106, "formation_energy_ev_per_atom": -3.666, "bulk_modulus_gpa": 148.914, "shear_modulus_gpa": 57.792, "failures": [], "structure_from_the_learned_potential": {"cubic_cell_side_angstrom": 10.764, "positions_angstrom": {"Hf": [[2.558, 6.233, 1.562], [5.026, 7.736, 6.511], [9.441, 5.918, 1.215], [6.484, 5.093, 7.902], [8.426, 8.032, 9.662], [10.611, 9.925, 7.501], [2.978, 2.787, 5.982], [0.741, 2.436, 9.078], [9.401, 0.773, 1.052], [3.369, 0.731, 3.699], [5.226, 0.174, 6.376], [8.199, 9.984, 5.72], [6.154, 10.401, 0.118], [7.162, 3.901, 0.467], [4.991, 7.035, 10.192], [2.81, 10.552, 8.579], [2.552, 5.225, 8.065], [8.238, 1.919, 8.422], [4.65, 8.572, 2.989], [9.982, 5.183, 8.651], [7.996, 8.752, 2.375], [0.756, 8.612, 2.773], [9.635, 7.101, 5.428], [2.515, 6.584, 4.945]], "O": [[5.251, 1.638, 2.787], [9.862, 5.32, 6.481], [6.514, 9.166, 6.543], [2.661, 1.782, 1.947], [8.624, 5.612, 4.392], [3.159, 6.966, 6.871], [4.3, 9.848, 4.594], [7.042, 1.152, 9.971], [5.207, 2.927, 0.348], [1.568, 8.985, 7.923], [2.062, 1.292, 10.113], [7.279, 3.581, 4.21], [8.237, 9.933, 0.505], [3.651, 10.136, 2.011], [4.468, 1.638, 5.232], [1.208, 7.568, 1.002], [6.279, 8.668, 9.895], [2.607, 7.84, 3.113], [10.305, 10.29, 5.474], [5.363, 6.801, 8.217], [5.23, 4.624, 2.676], [1.032, 0.738, 7.846], [6.507, 7.473, 3.044], [4.556, 4.115, 8.128], [0.305, 4.92, 1.692], [4.148, 9.523, 7.395], [6.942, 3.452, 9.141], [3.782, 1.401, 7.598], [2.838, 4.231, 1.213], [2.648, 4.794, 5.927], [2.461, 9.39, 10.253], [6.306, 5.957, 5.983], [10.75, 3.408, 4.438], [8.024, 7.441, 0.727], [1.985, 3.263, 7.682], [6.059, 5.477, 10.39], [4.317, 7.24, 1.342], [8.098, 6.299, 8.537], [6.36, 1.403, 7.541], [7.76, 3.721, 6.821], [1.793, 1.438, 5.088], [9.787, 7.603, 2.541], [4.536, 0.352, 9.878], [2.988, 6.455, 9.864], [0.176, 10.057, 1.213], [1.438, 10.455, 3.351], [4.496, 7.083, 4.569], [9.25, 8.356, 6.916], [6.178, 9.749, 2.056], [8.393, 8.45, 4.458], [10.079, 6.747, 10.138], [8.892, 1.863, 5.026], [9.862, 3.149, 8.028], [8.942, 4.488, 10.494], [6.733, 0.3, 4.894], [7.767, 5.092, 1.986], [3.162, 3.147, 3.791], [0.928, 4.385, 9.572], [0.684, 7.588, 4.786], [2.079, 5.423, 3.372], [8.774, 0.193, 7.534], [9.787, 1.519, 9.987], [10.135, 9.093, 9.332], [8.777, 0.023, 3.045], [0.001, 1.851, 2.271], [0.839, 6.403, 8.096], [7.885, 2.167, 1.591]], "Ta": [[8.948, 3.885, 5.339], [4.257, 3.176, 2.029]], "Zr": [[2.051, 0.066, 0.945], [1.121, 7.843, 9.618], [10.694, 1.115, 4.262], [7.239, 1.672, 3.505], [6.548, 5.637, 3.882], [5.158, 2.194, 9.041], [1.266, 3.543, 2.724]]}}, "structure_relaxed_by_dft": {"cubic_cell_side_angstrom": 10.723, "positions_angstrom": {"Hf": [[2.518, 6.207, 1.556], [5.016, 7.708, 6.49], [9.43, 5.91, 1.198], [6.451, 5.076, 7.877], [8.386, 8.026, 9.616], [10.586, 9.873, 7.458], [2.983, 2.791, 5.955], [0.733, 2.419, 9.032], [9.363, 0.774, 1.031], [3.367, 0.736, 3.691], [5.199, 0.168, 6.349], [8.168, 9.975, 5.708], [6.11, 10.387, 0.148], [7.137, 3.9, 0.475], [4.964, 7.018, 10.163], [2.803, 10.508, 8.553], [2.531, 5.199, 8.037], [8.204, 1.921, 8.368], [4.633, 8.537, 2.974], [9.937, 5.165, 8.605], [7.968, 8.716, 2.368], [0.736, 8.575, 2.791], [9.576, 7.084, 5.401], [2.502, 6.575, 4.936]], "O": [[5.228, 1.611, 2.754], [9.825, 5.304, 6.457], [6.497, 9.144, 6.542], [2.658, 1.784, 1.94], [8.593, 5.573, 4.395], [3.157, 6.938, 6.85], [4.267, 9.816, 4.589], [7.0, 1.133, 9.906], [5.193, 2.895, 0.327], [1.576, 8.939, 7.894], [2.038, 1.292, 10.092], [7.278, 3.543, 4.202], [8.187, 9.899, 0.502], [3.657, 10.101, 1.985], [4.48, 1.656, 5.201], [1.16, 7.549, 1.016], [6.245, 8.646, 9.89], [2.586, 7.823, 3.104], [10.292, 10.217, 5.433], [5.346, 6.785, 8.2], [5.253, 4.581, 2.639], [1.035, 0.732, 7.812], [6.486, 7.437, 3.022], [4.535, 4.101, 8.079], [0.359, 4.929, 1.664], [4.134, 9.476, 7.38], [6.916, 3.439, 9.118], [3.763, 1.382, 7.554], [2.841, 4.221, 1.188], [2.611, 4.784, 5.909], [2.451, 9.348, 10.233], [6.283, 5.938, 5.96], [10.702, 3.379, 4.417], [8.008, 7.414, 0.728], [1.984, 3.242, 7.652], [6.029, 5.459, 10.373], [4.29, 7.221, 1.346], [8.055, 6.274, 8.508], [6.343, 1.399, 7.49], [7.7, 3.699, 6.809], [1.797, 1.433, 5.058], [9.737, 7.537, 2.583], [4.499, 0.343, 9.842], [2.959, 6.434, 9.835], [0.141, 10.012, 1.211], [1.445, 10.424, 3.305], [4.476, 7.071, 4.552], [9.203, 8.317, 6.91], [6.167, 9.729, 2.09], [8.341, 8.433, 4.45], [10.032, 6.733, 10.079], [8.856, 1.808, 5.054], [9.836, 3.134, 7.937], [8.918, 4.472, 10.451], [6.688, 0.273, 4.857], [7.775, 5.075, 1.992], [3.166, 3.148, 3.772], [0.921, 4.368, 9.526], [0.675, 7.567, 4.784], [2.082, 5.402, 3.365], [8.764, 0.194, 7.503], [9.728, 1.54, 9.934], [10.098, 9.081, 9.3], [8.76, 0.035, 3.035], [0.005, 1.846, 2.236], [0.83, 6.382, 8.052], [7.838, 2.152, 1.572]], "Ta": [[8.924, 3.846, 5.352], [4.242, 3.154, 1.995]], "Zr": [[2.029, 0.057, 0.957], [1.11, 7.81, 9.584], [10.655, 1.098, 4.232], [7.2, 1.644, 3.485], [6.546, 5.604, 3.853], [5.142, 2.179, 8.997], [1.272, 3.526, 2.719]]}}, "run_times": ["melt and quench on the learned potential PET-MAD-S 1.6 (with VASP's single points, to correct its pressure), 6 runs (99 to 100 atoms): 7,306 to 8,116 s each on 4 vCPUs (AMD EPYC).", "r²SCAN+rVV10 relaxation in VASP, 6 runs (99 to 100 atoms): 319 to 605 s each on 16 vCPUs (AMD EPYC, Intel Xeon).", "r²SCAN response to a field in VASP, 4 runs (99 to 100 atoms): 978 to 2,168 s each on 16 vCPUs (AMD EPYC, Intel Xeon).", "r²SCAN+rVV10 force constants in VASP, 4 runs (99 to 100 atoms): 461 to 922 s each on 16 vCPUs (AMD EPYC, Intel Xeon).", "r²SCAN+rVV10 elastic constants in VASP, 6 runs (99 to 100 atoms): 828 to 1,712 s each on 16 vCPUs (AMD EPYC, Intel Xeon).", "HSE06 levels in VASP, 4 runs (99 to 100 atoms): 268 to 457 s each on 16 vCPUs (AMD EPYC, Intel Xeon).", "r²SCAN optical spectrum in VASP, 4 runs (99 to 100 atoms): 817 to 1,186 s each on 16 vCPUs (AMD EPYC)."]}